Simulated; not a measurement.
{"formula": "MgPt3B", "space_group": "C2", "property": "electric field gradients and quadrupole couplings", "method": {"name": "r²SCAN", "program": "dft", "known_error": "These runs use's own PAW data, which differ from the ground state's."}, "notes": ["The gradients are for atoms at rest. Vzz is the tensor's principal value of largest size. A coupling is the size of eQVzz/h, for the isotope's tabulated quadrupole moment Q (Stone, IAEA, INDC(NDS)-0833, 2021). A site's number counts its element's sites in the structure's order.", "Spin–orbit coupling is left out, which can move the gradients at and beside Pt. In our tests it moved some heavy elements' by next to nothing, and Bi's in Bi₂Se₃ by over half."], "caution": "Some of these results are doubtful; see the notes after them.", "structure": {"cell": {"a": 7.861, "b": 7.867, "c": 4.617, "beta": 100.4}, "sites": [["Mg", "2a", 0, 0, 0], ["Mg", "2a", 0, 0.4256, 0], ["Pt", "2b", 0, 0.2542, 0.5], ["Pt", "2b", 0, 0.6206, 0.5], ["Pt", "4c", 0.1858, 0.9347, 0.554], ["Pt", "4c", 0.2091, 0.7068, 0.0532], ["B", "4c", 0.2307, 0.1746, 0.3603]], "relaxed_in": "r²SCAN", "starting_structure": "a calculated one from the Alexandria database"}, "values": {"sites": {"Mg1": {"Vzz_1e21_V_per_m2": -0.93, "asymmetry": 0.79, "isotope": "25Mg", "quadrupole_coupling_size_MHz": 4.47, "highest_NQR_line_MHz": 1.23}, "Mg2": {"Vzz_1e21_V_per_m2": 1.21, "asymmetry": 0.6, "isotope": "25Mg", "quadrupole_coupling_size_MHz": 5.84, "highest_NQR_line_MHz": 1.65}, "Pt1": {"Vzz_1e21_V_per_m2": 20.1, "asymmetry": 0.42, "Vzz_axis": "along c"}, "Pt2": {"Vzz_1e21_V_per_m2": 6.81, "asymmetry": 0.74, "Vzz_axis": "at 71° to its shortest bond (to B)"}, "Pt3": {"Vzz_1e21_V_per_m2": 12.2, "asymmetry": 0.27, "Vzz_axis": "at 76° to its shortest bond (to B)"}, "Pt4": {"Vzz_1e21_V_per_m2": -11.8, "asymmetry": 0.48, "Vzz_axis": "at 47° to its shortest bond (to B)"}, "B": {"Vzz_1e21_V_per_m2": 0.71, "asymmetry": 0.92, "isotope": "11B", "quadrupole_coupling_size_MHz": 0.7, "highest_NQR_line_MHz": 0.396}}}, "ground_state": {"method": "r²SCAN", "program": "dft", "energy_above_hull_meV_per_atom": 29, "magnetic_order": "none"}, "notes_on_the_results": {"notes": ["By Löwdin's projections in the DFT code, Pt1's d orbitals hold 9.03 electrons, and dxy + dx²−y² − (dxz + dyz)/2 − dz² is −0.12, with z along the axis of Vzz; Pt3's d orbitals hold 9.02 electrons, and dxy + dx²−y² − (dxz + dyz)/2 − dz² is −0.20, with z along the axis of Vzz; Pt4's d orbitals hold 9.12 electrons, and dxy + dx²−y² − (dxz + dyz)/2 − dz² is +0.13, with z along the axis of Vzz. These counts move charge from anions to cations, so they compare only between sites with like neighbours, and to about 0.03 electron. A positive imbalance makes Vzz more positive, but uneven p orbitals, which aren't counted, often outweigh it.", "The gradient at Pt1, Pt2, Pt3 and Pt4 is what is left of large parts that cancel.", "At Mg1, Mg2 and B, a coarser mesh of k-points may change the gradient by up to a quarter, or by 0.04 × 10²¹ V/m² where it is small.", "We haven't compared a gradient at Pt1, Pt2, Pt3 and Pt4 with measurement, so the known error doesn't cover it.", "Where the asymmetry is near 1, Vzz's sign and axis say little.", "The remaining notes are on the crystal's structure and ground state.", "Another structure of this formula, one from OQMD in space group R-3m, lies 5 meV per atom below the crystal."]}, "run_times": {"this_property": ["r²SCAN single point with electric field gradients (10 atoms, 3,024 k-points): 1.7 min on 16 vCPUs (Intel Xeon).", "r²SCAN single point with electric field gradients on a coarser k-mesh as a check (10 atoms, 1,344 k-points): 4.0 min on 4 vCPUs (Intel Xeon).", "r²SCAN single point (10 atoms, 726 k-points): 40 s on 16 vCPUs (Intel Xeon).", "Together these used 53 vCPU-minutes."]}}